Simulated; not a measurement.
{"step": "CHCCHCHCC* → CHCCH* + CHCC*", "face": "IrSi(011)", "about": "Part of a network of reactions for the thermal atomic layer deposition of IrSi on itself. The slab was cut from the crystal at rev-vdW-DF2's lattice (a = 5.556, b = 3.295, c = 6.265 Å), and is 7.4 Å thick, with its lowest 50% of atoms held and Si outermost. In rev-vdW-DF2 it had the lowest surface energy, by only 1 to 3%, of 38 endings of 9 low-index faces that aren't polar, each in its smallest cell, at chemical potentials midway between those of the film's equilibria with its two neighbouring solids. In rev-vdW-DF2's tests of this slab with Cl, CO and an adatom, a finer k-mesh than the energies' moved an energy of adsorption by up to 0.03 eV (1.6%), and more held layers by 0.07 eV (4.1%), where the percentages are of those energies' mean size.", "method": "Plane-wave PAW DFT in our DFT code. rev-vdW-DF2 made the structures and vibrations, from starts that learned potentials proposed, and r²SCAN+rVV10, optB88-vdW and RPBE are single points on those structures. optB88-vdW is close kin to rev-vdW-DF2, so their agreement shows little, and RPBE has no dispersion, so it binds large fragments too weakly. A star marks what is adsorbed. Each fragment is alone in its cell on a clean face, where a film that grows is crowded and rough. Energies are electronic, with no zero-point energy unless they say so. The slab is Ir48Si48, with its lowest 48 atoms held, in a cell of 1.57 nm² by 22.5 Å, with a dipole correction. Its k-mesh is 2×2 shifted for structures and 2×2 shifted for energies, which are extrapolated from a Gaussian smearing of 0.2 eV. Each energy had a search for lower electronic states. rev-vdW-DF2's also tested for a magnet, and the other methods have spin only where it found one. Wavenumbers are with the slab held still, so by the reduced mass the stretch of a bond to one of its atoms is too low, by up to about half where that atom is much the lighter. Reactants and products are each at their lowest found, and apart, from runs that aren't among those timed here. Atoms count as bonded within 1.22 times the sum of their covalent radii plus 0.1 Å, and hollows of different stacking aren't told apart.", "search": "The learned potential PET-MAD began 18 scans and 40 guesses with the bonds half made, and refined the lowest, which it also tried at 24 other places. Another learned potential climbed from 32 copies of the lowest tops. DFT tried 3 of the lowest paths, and a lower one may exist. Moves between sites and conformers are taken to be faster than the step. One calculator jumped between all these structures, which is the likely cause of any warning on its trajectory's energy.", "known_errors": ["Against 15 barriers of small molecules on Ru, Rh, Ir and NiAl, derived from measurements (three are those of functionals that match molecular beams, one of them RPBE), the mean absolute error was 0.41 eV (46% of the mean size) in rev-vdW-DF2, 0.50 (55%) in r²SCAN+rVV10, 0.35 (39%) in optB88-vdW and 0.16 (18%) in RPBE. On average rev-vdW-DF2 put the 7 from the gas 0.56 eV (77%) too low, the 5 splittings on the surface 0.29 eV (31%) too low and the 3 recombinations 0.28 eV (22%) too high. In rev-vdW-DF2, 29 differences between them of over 0.2 eV (0.87 on average) were 58% off, and 86% had the right sign. So rev-vdW-DF2 missed our pass mark (0.2 eV and 25%, with differences under 50% off and 85% right in sign). RPBE met it. Trends between faces are barely tested. No measured case had a halogen, a precursor or a large ligand, or was on Mo or a silicide.", "A random 162 steps were searched again on PET-MAD alone, about three times as hard and from another seed. In rev-vdW-DF2 its top was over 0.1 eV lower (about 14% of a typical barrier) in 24, and that much higher in 11. Only 10 of the lower ones were converged saddles that lead to the products, and those were at most 0.5 eV lower.", "As a test of the program alone, VASP made r²SCAN+rVV10 single points on the same structures for 1099 steps of smaller fragments without spin. Its barriers differed from our DFT code's by a mean 0.004 eV (0.6% of their mean size), and by at most 0.03."], "outcome": "The top is a saddle that was converged on DFT's forces, with a negative curvature along its mode. DFT relaxations from its two sides gave the structures before and after it. Those could stop at 0.05 eV/Å, so either may be a shelf and no true minimum.", "top_above_the_reactants_eV": {"rev-vdW-DF2": 1.93, "r²SCAN+rVV10": 2.04, "optB88-vdW": 1.9, "RPBE": 2.14, "range": "0.24 eV, 12% of their mean size (0.14 eV without RPBE)"}, "reaction_energy_eV": {"rev-vdW-DF2": 0.77, "r²SCAN+rVV10": 0.84, "optB88-vdW": 0.91, "RPBE": 1.03, "range": "0.26 eV, 29% of their mean size (0.14 eV without RPBE)", "signs": "agree"}, "rates": {"about": "By transition-state theory, at kT/h over the highest in free energy of the top and the two sides, with no tunnelling, diffusion or count of equivalent paths. Where two fragments meet, a constant is per site, and is to be multiplied by both coverages. The adsorbate's atoms vibrate harmonically on a rigid slab, with imaginary modes and those under 50 cm⁻¹ raised to that, which understates the entropy of what is loosely bound.", "°C": [200, 300, 400], "forward": {"rev-vdW-DF2_zero_point_change_to_the_top_eV": -0.13, "rev-vdW-DF2_prefactor_over_the_top_at_300_°C_per_s": "1.8e+13", "log10_rate_constant_per_s": {"rev-vdW-DF2": [-6.0, -2.5, -0.1], "r²SCAN+rVV10": [-7.2, -3.5, -0.9], "optB88-vdW": [-5.7, -2.3, 0.1], "RPBE": [-8.2, -4.4, -1.7], "range": [2.5, 2.1, 1.8], "range_without_RPBE": [1.5, 1.2, 1.0]}}, "backward": {"rev-vdW-DF2_zero_point_change_to_the_top_eV": -0.01, "rev-vdW-DF2_prefactor_over_the_top_at_300_°C_per_s": "1.4e+13", "log10_rate_constant_per_s": {"rev-vdW-DF2": [0.9, 3.1, 4.6], "r²SCAN+rVV10": [0.5, 2.7, 4.3], "optB88-vdW": [2.7, 4.6, 5.9], "RPBE": [1.4, 3.5, 5.0], "range": [2.2, 1.9, 1.6], "range_without_RPBE": [2.2, 1.9, 1.6]}}}, "in_rev-vdW-DF2": {"apart": {"CHCCHCHCC*": "C to 2 Ir and 1 Si; C to 1 Ir and 1 Si; C to 1 Ir; C to 1 Si", "CHCCH*": "C to 1 Ir and 1 Si (×2); C to 2 Ir", "CHCC*": "C to 2 Ir and 1 Si; C to 1 Ir; C to 1 Ir and 1 Si"}, "along_the_path": {"before": {"eV_against_the_top_on_the_structures_mesh": -1.22, "parting_C3–C5_Å": 1.54, "bonded": "C to 1 Ir and 1 Si; C to 1 Ir (×3); C to 1 Si (×2)"}, "top": {"eV_against_the_top_on_the_structures_mesh": 0.0, "parting_C3–C5_Å": 2.35, "bonded": "C to 1 Ir and 1 Si; C to 1 Si (×2); C to 1 Ir (×2)"}, "after": {"eV_against_the_top_on_the_structures_mesh": -0.59, "parting_C3–C5_Å": 3.59, "bonded": "C to 1 Ir and 1 Si (×2); C to 1 Si (×2); C to 2 Ir"}}, "at_the_top": {"bonds_to_the_slab_Å": {"C1–Si(s)": [1.84], "C1–Ir(s)": [2.23], "C3–Si(s)": [1.95], "C5–Ir(s)": [2.06], "C7–Ir(s)": [2.12], "C8–Si(s)": [1.84]}, "own_bonds_Å": {"C1–C2": 1.28, "C2–C3": 1.35, "C3–H4": 1.09, "C5–H6": 1.1, "C5–C7": 1.42, "C7–C8": 1.36, "C8–H9": 1.09}, "bader_charge_e": -2.32, "bader_charges_e": {"C1": -0.72, "C2": -0.26, "C3": -0.54, "H4": 0.08, "C5": -0.13, "H6": 0.06, "C7": -0.2, "C8": -0.69, "H9": 0.07}, "work_function_eV": {"clean": 4.95, "with_it": 4.73}, "d_band_centre_of_the_bonded_atoms_when_clean_eV": -2.12, "largest_move_of_a_slab_atom_Å": 0.32, "wavenumbers_cm-1": "370i 173 193 228 255 296 335 407 451 473 489 514 553 655 679 708 777 974 999 1062 1101 1184 1474 1780 2999 3054 3101", "structure_Å": "C1 0.00 0.00 1.18; C2 -0.38 -1.04 1.83; C3 -0.54 -2.38 1.94; H4 -0.69 -2.95 2.86; C5 -2.68 -2.90 1.11; H6 -2.71 -3.65 1.91; C7 -3.63 -1.85 1.12; C8 -3.81 -0.61 1.65; H9 -3.23 -0.20 2.48; Ir(s) -0.69 -0.75 -0.81; Si(s) 1.42 0.45 0.09; Si(s) 0.17 -2.93 0.21; Ir(s) -2.18 -3.33 -0.84; Ir(s) -4.72 -2.32 -0.64; Si(s) -4.62 0.17 0.20"}}, "run_times": ["a search for a fragment's poses with the learned potential PET-MAD (105 atoms): 736 s on 16 vCPUs (AMD EPYC).", "a search for a step's saddles with the learned potential PET-MAD (105 atoms): 1,554 s on 16 vCPUs (AMD EPYC).", "rev-vdW-DF2 search for a saddle and its ends in our DFT code, with the learned potential PET-MAD choosing the steps, 2 runs (105 atoms): 648 to 1,028 s each on 16 vCPUs (AMD EPYC, Intel Xeon).", "rev-vdW-DF2 relaxation of a slab in our DFT code (96 atoms): 55 s on 16 vCPUs (AMD EPYC).", "rev-vdW-DF2 single point on a slab in our DFT code, with a search for lower electronic states, 3 runs (96 to 105 atoms): 24 to 270 s each on 16 vCPUs (AMD EPYC).", "r²SCAN+rVV10 single point on a slab in our DFT code, with a search for lower electronic states, 2 runs (96 to 105 atoms): 126 to 149 s each on 16 vCPUs (AMD EPYC).", "optB88-vdW single point on a slab in our DFT code, with a search for lower electronic states, 2 runs (96 to 105 atoms): 24 to 67 s each on 16 vCPUs (AMD EPYC, Intel Xeon).", "RPBE single point on a slab in our DFT code, with a search for lower electronic states, 2 runs (96 to 105 atoms): 22 to 47 s each on 16 vCPUs (AMD EPYC).", "searches for saddles and their ends with a learned potential, and not DFT (105 atoms): 24 s on one shared H100.", "rev-vdW-DF2 force constants of an adsorbate by finite differences in our DFT code, 2 runs (105 atoms): 688 to 741 s each on 16 vCPUs (AMD EPYC, Intel Xeon)."]}